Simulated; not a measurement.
{"formula": "LiYbPb", "space_group": "P-6m2", "property": "a calculation that gave no result", "of": {"calculation": "quasi-harmonic phonons", "settings": {"functional": "r2SCAN", "axes": true}}, "method": {"name": "quasi-harmonic phonons, for the crystal as relaxed in r²SCAN", "program": "dft"}, "notes": ["The remaining notes are on the crystal's structure and ground state.", "r²SCAN binds trivalent Yb too weakly, by about 0.6 eV for each Yb atom beyond its usual error, and divalent YbCl₂ by 0.4, in our tests against measurement. It also puts Yb's filled 4f levels too high, which narrows the gap of a compound of divalent Yb or closes it."], "caution": "Some of these results are doubtful; see the notes after them.", "structure": {"cell": {"a": 4.872, "c": 10.8}, "sites": [["Li", "1a", 0, 0, 0], ["Li", "2h", "1/3", "2/3", 0.3052], ["Yb", "1f", "2/3", "1/3", 0.5], ["Yb", "2i", "2/3", "1/3", 0.1666], ["Pb", "1c", "1/3", "2/3", 0], ["Pb", "2g", 0, 0, 0.344]], "relaxed_in": "r²SCAN", "starting_structure": "a measured one from the Crystallography Open Database"}, "ground_state": {"method": "r²SCAN", "program": "dft", "energy_above_hull_meV_per_atom": 0, "magnetic_order": "antiferromagnetic"}, "notes_on_the_results": {"notes": ["The expansion isn't settled, since in at least one of its runs a moment ended 0.4 μB from its value in the relaxed crystal, because either the moments are delicate or that run settled in another magnetic state.", "The remaining notes are on the crystal's structure and ground state.", "Learned potentials relaxed some other structures of this formula and put them higher, and DFT didn't calculate them, so one may still be lower.", "DFT often gives a metal weak moments that the real one lacks, so this one's may not be real.", "Spin–orbit coupling takes the ground state's density of states at the Fermi level from 1.24 to 4.25 per eV per atom. So large a change may come from a sharp peak, and is then unreliable.", "Spin–orbit coupling takes the ground state's largest spin moment from 0.21 to 0.14 μB."]}, "run_times": {"this_calculation": ["The learned potential PET-OMat, relaxation, and quasi-harmonic phonons in supercells (9-atom unit cell): 98 s on 4 vCPUs (AMD EPYC).", "r²SCAN single point, 23 runs (18 atoms, 135 k-points, spin-polarised): 5.1 to 12 min each on 16 vCPUs, summing to 2.7 h.", "Together these used 43 vCPU-hours."]}}